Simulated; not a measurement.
{"formula": "Pm2Ni3OsGe4", "space_group": "P-4m2", "property": "vacancy", "of": {"defect": "Os vacancy", "charge": 0}, "method": {"name": "r²SCAN supercell, relaxed in a fixed cell", "program": "our DFT code", "known_error": "In 25 pure metals the vacancy's energy was 0.3 eV from the measured one on average and up to 1.1 eV off; no alloy or metallic compound was checked, and of magnetic compounds only two oxides, whose O vacancies were 0.3 and 0.9 eV too high."}, "notes": ["It is in a supercell of 80 atoms that repeats every 11.6 Å.", "The 4f electrons of Pm are held in the core, so their moments are left out, and their number can't change beside a vacancy.", "The values leave out spin–orbit coupling.", "The remaining notes are on the crystal's structure and ground state.", "Pm is calculated as trivalent, with its 4f electrons held in the core, so their moment and levels are left out. Its PAW file is pslibrary's, regenerated with an added f projector that was set by agreement with VASP.", "The ground state's values with spin–orbit coupling are our DFT code's without it, plus the changes that VASP finds in r²SCAN, since our DFT code can't add it with our PAW files that hold 4f electrons in the core."], "caution": "Some of these results are doubtful; see the notes after them.", "values": {"formation_energy_with_its_atom_put_in_its_element_eV": 0.55, "the_same_with_no_atom_moved_eV": 0.83, "element_as": "hcp Os (space group P6_3/mmc)", "change_of_net_moment_without_4f_moments_muB": 0.0}, "structure": {"cell": {"a": 4.105, "c": 9.887}, "sites": [["Pm", "2g", 0, 0.5, 0.2589], ["Ni", "1a", 0, 0, 0], ["Ni", "2g", 0, 0.5, 0.6223], ["Os", "1b", 0.5, 0.5, 0], ["Ge", "1c", 0.5, 0.5, 0.5], ["Ge", "1d", 0, 0, 0.5], ["Ge", "2g", 0, 0.5, 0.8642]], "relaxed_in": "r²SCAN", "starting_structure": "a calculated one from the Alexandria database"}, "ground_state": {"method": "r²SCAN", "program": "our DFT code", "energy_above_hull_meV_per_atom": 14, "magnetic_order_without_4f_moments": "none"}, "notes_on_the_results": {"notes": ["Relaxing moves the nearest atoms: 4 Ge by 0.11 Å inwards; 4 Ni by 0.07 Å outwards.", "A learned potential (PET-OMat) gave DFT its first guess, and found no other low minimum by pushing the atoms around this vacancy.", "The crystal lies above a mixture that has elemental Os, so Os's chemical potential in it may be above the element's, which would raise the energy by as much."]}, "run_times": {"this_property": ["The learned potential PET-OMat, relaxations of a supercell with a vacancy (79 atoms, 1 defect position): 56 s on 16 vCPUs (AMD EPYC).", "Our DFT code, r²SCAN relaxation in a fixed cell, 2 runs (16 k-points): 49 s (80 atoms, 4 steps) and 96 s (79 atoms, 5 steps) on 16 vCPUs (Intel Xeon).", "Our DFT code, r²SCAN single point, 4 runs (79 atoms): from 69 s (16 k-points, spin-polarised) to 6.8 min (5×5×5 k-mesh) on 16 vCPUs, summing to 11 min.", "Our DFT code, r²SCAN single point, 2 runs (10 atoms): 18 s (128 k-points) and 63 s (1,000 k-points) on 4 vCPUs (Intel Xeon).", "Together these used 3.9 vCPU-hours.", "Its runs, timed or not, include those on the perfect crystal, but not any shared ones behind its element's energy."]}}